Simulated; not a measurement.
{"formula": "La2YScP4", "space_group": "P2/m", "property": "electric field gradients and quadrupole couplings", "method": {"name": "r²SCAN", "program": "dft", "known_error": "In our tests on 74 crystals, 83 quadrupole couplings of various elements lay typically 10% from the measured ones, and within 25% four times in five, though small ones can be far off."}, "notes": ["The gradients are for atoms at rest. Vzz is the tensor's principal value of largest size. A coupling is the size of eQVzz/h, for the isotope's tabulated quadrupole moment Q (Stone, IAEA, INDC(NDS)-0833, 2021). A site's number counts its element's sites in the structure's order."], "caution": "Some of these results are doubtful; see the notes after them.", "structure": {"cell": {"a": 7.088, "b": 4.101, "c": 7.096, "beta": 109.5}, "sites": [["La", "1a", 0, 0, 0], ["La", "1f", 0, 0.5, 0.5], ["Y", "1e", 0.5, 0.5, 0], ["Sc", "1g", 0.5, 0, 0.5], ["P", "2m", 0.2691, 0, 0.7499], ["P", "2n", 0.2734, 0.5, 0.2641]], "relaxed_in": "r²SCAN", "starting_structure": "a calculated one from the Alexandria database"}, "values": {"sites": {"La1": {"Vzz_1e21_V_per_m2": -0.33, "asymmetry": 0.28, "isotope": "139La", "quadrupole_coupling_size_MHz": 1.66, "highest_NQR_line_MHz": 0.353}, "La2": {"Vzz_1e21_V_per_m2": 0.41, "asymmetry": 0.9, "isotope": "139La", "quadrupole_coupling_size_MHz": 2.03, "highest_NQR_line_MHz": 0.396}, "Y": {"Vzz_1e21_V_per_m2": 0.27, "asymmetry": 0.44}, "Sc": {"Vzz_1e21_V_per_m2": -0.16, "asymmetry": 0.63, "Vzz_axis": "towards a neighbouring P", "isotope": "45Sc", "quadrupole_coupling_size_MHz": 0.844, "highest_NQR_line_MHz": 0.173}, "P1": {"Vzz_1e21_V_per_m2": 1.04, "asymmetry": 0.04}, "P2": {"Vzz_1e21_V_per_m2": -1.06, "asymmetry": 0.09}}}, "ground_state": {"method": "r²SCAN", "program": "dft", "energy_above_hull_meV_per_atom": 55, "magnetic_order": "none"}, "notes_on_the_results": {"notes": ["At La1, La2, Y, P1 and P2, a coarser mesh of k-points may change the gradient by up to a quarter, or by 0.04 × 10²¹ V/m² where it is small.", "Where the asymmetry is near 1, Vzz's sign and axis say little."]}, "run_times": {"this_property": ["r²SCAN single point with electric field gradients, 2 runs (8 atoms): 12 s (960 k-points) and 23 s (1,920 k-points) on 16 vCPUs (AMD EPYC)."]}}